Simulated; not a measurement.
{"formula": "Ta2O5", "space_group": "C2", "property": "point defect", "of": {"defect": "Ta vacancy"}, "method": {"name": "r²SCAN supercell at one k-point, searched from several starting structures in PBEsol, corrected for its size, and set against HSE06's band edges", "program": "VASP 6.6.1, with our DFT code for the band edges and the permittivity, and pydefect 0.10.1 for the correction", "known_error": "This sort of defect wasn't checked systematically, but donors' levels deeper than 0.1 eV were 0.4 eV from measured ones on average, and anion vacancies' 0.6 eV; formation energies were 0.5 eV off for Schottky and Frenkel pairs, nearly all in halides, and a like calculation of neutral oxygen vacancies was 0.8 eV off."}, "notes": ["Charges from +1 to −5 were calculated, in a supercell of 84 atoms whose images lie 10.3 Å apart. There, at one mean-value k-point, away from Γ, VASP relaxed 26 defect structures with PBEsol, and then, with r²SCAN, the best at each charge that the defect held. A relaxation stops, often at its first step in the second functional, once it is predicted to gain under 4 meV more in the first or 8 meV in the second, and that gain is counted. One that runs out of steps may have up to 50 meV left. The size correction (after Kumagai and Oba) uses a static permittivity taken as 10 to over 200 by axis. In our DFT code's perturbation theory with r²SCAN a polar vibration is imaginary, at 21i cm⁻¹, so the crystal has no static permittivity of its own, and that vibration is taken as real and very soft.", "The remaining notes are on the crystal's structure and ground state.", "The gap in r²SCAN is typically 20 to 30% too narrow, by our tests."], "caution": "Some of these results are doubtful; see the notes after them.", "structure": {"cell": {"a": 6.028, "b": 5.129, "c": 5.768, "beta": 118.21}, "sites": [["Ta", "4c", 0.1906, 0, 0.7938], ["O", "2a", 0, 0.7608, 0], ["O", "4c", 0.0751, 0.3295, 0.8522], ["O", "4c", 0.1751, 0.9763, 0.4597]], "relaxed_in": "r²SCAN", "starting_structure": "a calculated one from the Materials Project"}, "values": {"stable_charges": null, "transition_levels": null, "formation_energy_with_fermi_level_at_valence_band_top_eV": null, "formation_energy_with_fermi_level_in_mid_gap_eV": null}, "ground_state": {"method": "r²SCAN", "program": "our DFT code", "energy_above_hull_meV_per_atom": 413, "magnetic_order": "none"}, "notes_on_the_results": {"notes": ["By its imaginary polar vibration the perfect crystal would distort at 0 K, and these numbers are for the undistorted form.", "The band edges are HSE06's, by our DFT code, 3.9 eV apart. Aligned by the mean electrostatic potential, HSE06's valence-band top lies 0.67 eV below r²SCAN's, and its conduction-band bottom 0.35 eV above r²SCAN's, whose gap is 2.85 eV with the supercell's settings. These values leave out spin–orbit coupling, which hardly changes the ground state's gap. Unless it is said below, a deep level stays put while those edges move, so its depth changes by that edge's shift.", "The defect's levels aren't settled, since at a charge of −3 and −5 the whole cell rearranged. Started from the same rearrangement, the perfect supercell falls by 15.65 eV in PBEsol, so at the search's rough settings the crystal itself isn't stable.", "These further numbers aren't settled. States at a charge of −3 and −5 aren't counted, since the whole cell rearranged. If they are counted, then by r²SCAN's own states, at −3 and −5, (−3/−5) lies 0.38 eV above the valence-band top. A rearranged cell's energy may include the 15.65 eV that the perfect supercell gains too. The formation energy in mid-gap is then −17.61 eV, under the conditions of growth that favour the defect most.", "The remaining notes are on the crystal's structure and ground state.", "The crystal lies 413 meV per atom above another structure of this formula, one built by analogy with a form of Nb₂O₅, in space group C2/c."]}, "run_times": {"this_property": ["Our DFT code, r²SCAN single point (7 atoms, 128 k-points): 5 s on 4 vCPUs (Intel Xeon 6975P-C).", "Our DFT code, HSE06 single point with band energies (7 atoms, 147 k-points, bands at 5 k-points): 45 s on 16 vCPUs (AMD EPYC).", "Our DFT code, r²SCAN single point with band energies (7 atoms, 300 k-points, bands at 4 k-points): 14 s on 4 vCPUs (Intel Xeon).", "Our DFT code, r²SCAN DFPT Γ-point phonons, permittivity and Born charges with their ground state (7 atoms, 128 k-points, further k-points of its own for the field's response): 26 s on 4 vCPUs (Intel Xeon 6975P-C).", "Our DFT code, r²SCAN DFPT Γ-point phonons with their ground state (7 atoms, 486 k-points): 1.9 min on 4 vCPUs (Intel Xeon Platinum 8488C).", "pydefect, finite-size charge corrections, 42 runs: 2 to 5 s each on 4 vCPUs, summing to 1.9 min.", "Its runs, timed or not, include those on the perfect crystal, and any on an element, but not those behind its hull of competing phases."]}}